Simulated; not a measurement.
{"formula": "VOCl", "space_group": "Pmmn", "property": "orbital make-up of the electronic states", "method": {"name": "r²SCAN+U+rVV10 (U = 1 eV on V), with Löwdin's projections of the states", "program": "our DFT code", "known_error": "In our tests on eleven compounds of Cr to Ni, VASP's U, which acts on other orbitals than our DFT code's, gave the d states 1 to 9 points more of the valence edge, in one made the lowest empty state another band's, and moved the d states' centre up by up to 0.4 eV and the anion's p down by up to 0.6 in the five where those were compared, while another choice of orbitals often changes a share by 10 to 60% of itself."}, "notes": ["Our DFT code projects the states on free atoms' orbitals, made orthogonal by Löwdin's method, and our own script averages over energy, so counts and shares are approximate.", "A shell's centre is the mean energy of the middle 80% of its filled states, over all its element's atoms, and its marks are the means around their 10% and 90% points. Its count includes its share of the bonds, so a formally empty shell has one too.", "What a shell has below the lowest energy that is counted, as in the 2s bands of N, O and F, is left out, so its count can be short.", "Energies are from the valence-band top, and states are counted down to −12 eV. A shell may have gaps between its marks, so its centre is a mean and needn't be a level. Weight in a distant band can pull a mark far out, and the centre too.", "The U lowers the filled states of the shell that it acts on and raises the empty ones, so these figures depend on its size.", "The shares of the highest filled and the lowest empty state are means over any states that are degenerate with them. Those within 0.3 eV can differ, since a flatter band nearby can outweigh that state.", "The rest of the states lies in shells that aren't named, such as most elements' outer s, or in no orbital, as between the atoms. Most metals' empty p shells aren't projected on, so their neighbours' counts and shares take in part of that weight.", "The remaining notes are on the crystal's structure and ground state.", "In our tests on oxides, the gap in r²SCAN with a U missed measured ones by 0.5 eV on average, and was about as often too wide as too narrow.", "r²SCAN+U+rVV10 can choose the wrong magnetic order, or give one to a crystal that really has none."], "caution": "The crystal's structure or ground state is in some doubt; see the notes after the results.", "values": {"filled_shells": {"V 3d": {"electrons_per_atom": 3.1, "centre_eV": -2.18, "lower_mark_eV": -5.4, "upper_mark_eV": -0.1}, "O 2p": {"electrons_per_atom": 5.0, "centre_eV": -4.31, "lower_mark_eV": -6.0, "upper_mark_eV": -2.1}, "Cl 3p": {"electrons_per_atom": 5.4, "centre_eV": -3.19, "lower_mark_eV": -4.7, "upper_mark_eV": -2.1}}, "shares_within_0.3_eV_of_the_valence_band_top_percent": {"V 3d": 75, "O 2p": 14, "Cl 3p": 10, "the rest": 2}, "shares_within_0.3_eV_of_the_conduction_band_bottom_percent": {"V 3d": 89, "O 2p": 5, "Cl 3p": 3, "the rest": 3}, "shares_of_the_highest_filled_state_percent": {"V 3d": 69, "O 2p": 17, "Cl 3p": 13, "the rest": 1}, "shares_of_the_lowest_empty_state_percent": {"V 3d": 92, "O 2p": 3, "Cl 3p": 3, "the rest": 2}}, "structure": {"origin_choice": 2, "cell": {"a": 3.31, "b": 3.753, "c": 7.917}, "sites": [["V", "2a", 0.25, 0.25, 0.1166], ["O", "2b", 0.25, 0.75, 0.0457], ["Cl", "2b", 0.25, 0.75, 0.6687]], "relaxed_in": "r²SCAN+U+rVV10 (U = 1 eV on V)", "starting_structure": "a measured one from the Crystallography Open Database"}, "ground_state": {"method": "r²SCAN+U+rVV10", "program": "our DFT code", "energy_above_hull_meV_per_atom": 0, "magnetic_order": "antiferromagnetic"}, "notes_on_the_results": {"notes": ["The remaining notes are on the crystal's structure and ground state.", "In its magnetic order, a distortion strains the crystal by up to 0.3%, which is averaged out in the structure that is given.", "The electrons with a U may settle in several states, and this is the lowest that a search found in this cell."]}, "run_times": {"this_property": ["Our DFT code, r²SCAN+U+rVV10 single point with density of states (12 atoms, 100 k-points, 847-point k-mesh for the density of states, spin-polarised): 58 s on 16 vCPUs (AMD EPYC)."]}}